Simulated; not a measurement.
{"formula": "Ba4CaMo3O12", "space_group": "Immm", "property": "a calculation that gave no result", "of": {"calculation": "magnetocrystalline anisotropy", "settings": {"functional": "r2SCAN", "self-consistent": false}}, "method": {"name": "magnetocrystalline anisotropy, for the crystal as relaxed in r²SCAN+U (U = 2.7 eV on Mo)", "program": "dft"}, "notes": ["The remaining notes are on the crystal's structure and ground state.", "The gap in r²SCAN+U may be too narrow, but a U on Mo or W can also open a gap in a crystal that is really a metal.", "r²SCAN+U can choose the wrong magnetic order, or give one to a crystal that really has none.", "With a U, an order of the d orbitals can distort a crystal far more than it really does."], "structure": {"cell": {"a": 8.214, "b": 8.302, "c": 8.314}, "sites": [["Ba", "8k", 0.25, 0.25, 0.25], ["Ca", "2a", 0, 0, 0], ["Mo", "2b", 0, 0.5, 0.5], ["Mo", "2c", 0.5, 0.5, 0], ["Mo", "2d", 0.5, 0, 0.5], ["O", "4e", 0.2728, 0, 0], ["O", "4f", 0.2485, 0.5, 0], ["O", "4g", 0, 0.2742, 0], ["O", "4h", 0, 0.2563, 0.5], ["O", "4i", 0, 0, 0.2649], ["O", "4j", 0.5, 0, 0.2513]], "relaxed_in": "r²SCAN+U (U = 2.7 eV on Mo)", "starting_structure": "a calculated one from the Alexandria database"}, "ground_state": {"method": "r²SCAN+U", "program": "dft", "energy_above_hull_meV_per_atom": 18, "magnetic_order": "antiferromagnetic"}, "notes_on_the_results": {"notes": ["The anisotropy is not settled, since r²SCAN loses the gap that the crystal has in its ground state; and since the spins' response to spin–orbit coupling could not be solved in second variation. The finest k-mesh has 125 points, with a smearing of 0.1 eV.", "The remaining notes are on the crystal's structure and ground state.", "The crystal's structure is within 0.1 Å of space group I4/mmm.", "The crystal's relaxation began in space group Im-3m with 20 atoms in the primitive cell, and didn't keep that symmetry."]}, "run_times": {"this_calculation": ["r²SCAN single point with force-theorem magnetic anisotropy, stopped by an error (40 atoms, 36 k-points, spin-polarised): 62 s on 16 vCPUs (AMD EPYC).", "r²SCAN single point, 3 runs (40 atoms, spin-polarised): from 27 s (36 k-points) to 81 s (5×5×5 k-mesh) on 16 vCPUs (AMD EPYC), summing to 2.3 min.", "pymatgen, Ewald sums of magnetic dipoles: 1 s on 4 vCPUs (AMD EPYC).", "Together these used 53 vCPU-minutes."]}}